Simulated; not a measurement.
{"material": "amorphous Zr₀.₆Al₀.₄O₁.₃₁N₀.₃₃ on GaN", "family": "amorphous insulators on GaN and silicon carbide", "design": {"channel": "GaN", "host": "Zr", "guest": "Al", "share": 0.4, "nitrogen": 0.2}, "what": "one periodic stack of amorphous Zr₀.₆Al₀.₄O₁.₃₁N₀.₃₃ and GaN(0001), with two interfaces", "formula": "Al18Ga120Zr27H18N136O66", "method": "Quenched from the melt with the learned potential PET-MAD, and partly relaxed in r²SCAN with the channel's inner planes held. The barriers use this stack's line-up, HSE06 edges for the channel, and dielectric-dependent PBE0 edges for the vibrating glass. The channel is two mirrored halves, whose backs are capped with hydrogen and face each other across a gap.", "check_against_measurements": {"summary": "Barriers for holes were compared with 18 photoemission values from three groups, mostly of simple oxides on GaN. A change of insulator within one group's values was 0.63 eV off, against 1.03 eV for predicting no change, but among the metal oxides alone it was hardly better than predicting no change. Barriers for electrons failed the same check (1.6 eV off, no better than no change), and oxynitrides, the interface's own dipole and the other properties are unchecked.", "properties": {"barrier for holes": {"bar": "missed, with an error in a change of 0.63 eV, where 0.5 was allowed and predicting no change gives 1.03", "least_change_taken_as_resolved": "0.65 eV"}}, "failed": {"barrier for electrons": "an error in a change of 1.63 eV, against a bar of 0.50 and 1.60 for predicting no change"}}, "known_limit": "Against 12 measured cases on GaN and SiC, ten of this method's conduction edges were within about 0.8 eV, as often high as low. MgO's was about 3 eV too low, and that of an oxide of Al and Ti 1.5 eV too high. So a change in the barrier for electrons between insulators was no better than predicting none.", "caveats": ["By our own rule, a cell is partly crystallised if its cations' strongest Bragg peak is over half a perfect crystal's. Glassy ones have 0.15 to 0.4 of it, and some lie between.", "The hybrid's gaps of these glasses can miss those of real films by about 2 eV either way. Silica's is 9.9 eV against a measured 8.9 (Afanas'ev and Stesmans, 2000), and MgO's barriers on GaN are 2.3 eV for holes and 0.1 for electrons, against a measured 1.2 and 2.8 (Supardan and colleagues, 2019)."], "against_photoemission": "This very pair wasn't compared. In the check's ZrO₂ on GaN, the insulator's conduction edge over the channel's valence edge is 0.32 eV below one group's measured value, and the barrier for holes is 0.75 eV above one group's measured value. Nitrogen moves the valence edge, and this design may miss by another amount.", "quench_ps": 13.8, "partly_crystallised": false, "strongest_bragg_peak_of_the_cations": 0.217, "barriers_ev": {"electrons": 1.285, "holes": 0.436}, "r2scan_gap_at_one_k_point_ev": 1.581, "largest_force_left_ev_angstrom": 0.1, "structure_from_learned_potential": {"lattice_angstrom": [[9.567, 5.524, 0.0], [-9.567, 5.524, 0.0], [0.0, 0.0, 46.036]], "sites_fractional": [["Ga", 0.9984, 0.5079, 0.61], ["Ga", 0.1702, 0.8443, 0.6091], ["Ga", 0.0019, 0.0105, 0.6058], ["Ga", 0.1679, 0.3386, 0.6088], ["Ga", 0.3297, 0.6731, 0.6111], ["Ga", 0.3395, 0.1734, 0.6111], ["Ga", 0.5042, 0.5036, 0.6086], ["Ga", 0.6664, 0.8353, 0.6098], ["Ga", 0.4996, 0.0033, 0.6085], ["Ga", 0.6727, 0.3445, 0.6104], ["Ga", 0.8403, 0.6757, 0.609], ["Ga", 0.8294, 0.1686, 0.6108], ["N", 0.167, 0.6734, 0.5957], ["N", 0.3359, 0.0057, 0.5946], ["N", 0.1729, 0.1753, 0.595], ["N", 0.3361, 0.5079, 0.5973], ["N", 0.4988, 0.8339, 0.5962], ["N", 0.5041, 0.3398, 0.595], ["N", 0.6702, 0.6715, 0.5959], ["N", 0.8296, 0.0031, 0.5952], ["N", 0.6663, 0.1721, 0.5961], ["N", 0.8363, 0.5089, 0.5946], ["N", 0.0035, 0.8426, 0.5946], ["N", 0.9987, 0.3384, 0.5965], ["Ga", 0.1666, 0.6673, 0.5533], ["Ga", 0.3335, 0.0008, 0.5529], ["Ga", 0.1689, 0.1683, 0.5528], ["Ga", 0.334, 0.5014, 0.5535], ["Ga", 0.4994, 0.8329, 0.5534], ["Ga", 0.5004, 0.3332, 0.5532], ["Ga", 0.6674, 0.6672, 0.5532], ["Ga", 0.832, 0.0004, 0.5528], ["Ga", 0.6668, 0.1677, 0.5535], ["Ga", 0.8333, 0.5007, 0.5528], ["Ga", 0.0006, 0.8338, 0.5525], ["Ga", 0.9995, 0.3341, 0.5536], ["N", 0.0, 0.5, 0.5391], ["N", 0.1667, 0.8333, 0.5391], ["N", 0.0, 0.0, 0.5391], ["N", 0.1667, 0.3333, 0.5391], ["N", 0.3333, 0.6667, 0.5391], ["N", 0.3333, 0.1667, 0.5391], ["N", 0.5, 0.5, 0.5391], ["N", 0.6667, 0.8333, 0.5391], ["N", 0.5, 0.0, 0.5391], ["N", 0.6667, 0.3333, 0.5391], ["N", 0.8333, 0.6667, 0.5391], ["N", 0.8333, 0.1667, 0.5391], ["Ga", 0.0, 0.5, 0.4966], ["Ga", 0.1667, 0.8333, 0.4966], ["Ga", 0.0, 0.0, 0.4966], ["Ga", 0.1667, 0.3333, 0.4966], ["Ga", 0.3333, 0.6667, 0.4966], ["Ga", 0.3333, 0.1667, 0.4966], ["Ga", 0.5, 0.5, 0.4966], ["Ga", 0.6667, 0.8333, 0.4966], ["Ga", 0.5, 0.0, 0.4966], ["Ga", 0.6667, 0.3333, 0.4966], ["Ga", 0.8333, 0.6667, 0.4966], ["Ga", 0.8333, 0.1667, 0.4966], ["N", 0.1667, 0.6667, 0.4827], ["N", 0.3333, 1.0, 0.4827], ["N", 0.1667, 0.1667, 0.4827], ["N", 0.3333, 0.5, 0.4827], ["N", 0.5, 0.8333, 0.4827], ["N", 0.5, 0.3333, 0.4827], ["N", 0.6667, 0.6667, 0.4827], ["N", 0.8333, 1.0, 0.4827], ["N", 0.6667, 0.1667, 0.4827], ["N", 0.8333, 0.5, 0.4827], ["N", 0.0, 0.8333, 0.4827], ["N", 1.0, 0.3333, 0.4827], ["Ga", 0.1667, 0.6667, 0.4402], ["Ga", 0.3333, 1.0, 0.4402], ["Ga", 0.1667, 0.1667, 0.4402], ["Ga", 0.3333, 0.5, 0.4402], ["Ga", 0.5, 0.8333, 0.4402], ["Ga", 0.5, 0.3333, 0.4402], ["Ga", 0.6667, 0.6667, 0.4402], ["Ga", 0.8333, 1.0, 0.4402], ["Ga", 0.6667, 0.1667, 0.4402], ["Ga", 0.8333, 0.5, 0.4402], ["Ga", 0.0, 0.8333, 0.4402], ["Ga", 1.0, 0.3333, 0.4402], ["N", 0.0, 0.5, 0.4263], ["N", 0.1667, 0.8333, 0.4263], ["N", 0.0, 0.0, 0.4263], ["N", 0.1667, 0.3333, 0.4263], ["N", 0.3333, 0.6667, 0.4263], ["N", 0.3333, 0.1667, 0.4263], ["N", 0.5, 0.5, 0.4263], ["N", 0.6667, 0.8333, 0.4263], ["N", 0.5, 0.0, 0.4263], ["N", 0.6667, 0.3333, 0.4263], ["N", 0.8333, 0.6667, 0.4263], ["N", 0.8333, 0.1667, 0.4263], ["Ga", 0.0, 0.5, 0.3838], ["Ga", 0.1667, 0.8333, 0.3838], ["Ga", 0.0, 0.0, 0.3838], ["Ga", 0.1667, 0.3333, 0.3838], ["Ga", 0.3333, 0.6667, 0.3838], ["Ga", 0.3333, 0.1667, 0.3838], ["Ga", 0.5, 0.5, 0.3838], ["Ga", 0.6667, 0.8333, 0.3838], ["Ga", 0.5, 0.0, 0.3838], ["Ga", 0.6667, 0.3333, 0.3838], ["Ga", 0.8333, 0.6667, 0.3838], ["Ga", 0.8333, 0.1667, 0.3838], ["N", 0.1667, 0.6667, 0.3699], ["N", 0.3333, 1.0, 0.3699], ["N", 0.1667, 0.1667, 0.3699], ["N", 0.3333, 0.5, 0.3699], ["N", 0.5, 0.8333, 0.3699], ["N", 0.5, 0.3333, 0.3699], ["N", 0.6667, 0.6667, 0.3699], ["N", 0.8333, 1.0, 0.3699], ["N", 0.6667, 0.1667, 0.3699], ["N", 0.8333, 0.5, 0.3699], ["N", 0.0, 0.8333, 0.3699], ["N", 1.0, 0.3333, 0.3699], ["H", 0.3333, 1.0, 0.3477], ["H", 0.1667, 0.1667, 0.3477], ["H", 0.3333, 0.5, 0.3477], ["H", 0.5, 0.8333, 0.3477], ["H", 0.6667, 0.6667, 0.3477], ["H", 0.6667, 0.1667, 0.3477], ["H", 0.8333, 0.5, 0.3477], ["H", 0.0, 0.8333, 0.3477], ["H", 1.0, 0.3333, 0.3477], ["Ga", 0.9994, 0.4996, 0.0004], ["Ga", 0.1666, 0.8362, 0.9991], ["Ga", 0.9962, 0.994, 0.9969], ["Ga", 0.1657, 0.3248, 0.9972], ["Ga", 0.3332, 0.6653, 0.0072], ["Ga", 0.3359, 0.1594, 0.9983], ["Ga", 0.5015, 0.495, 0.9994], ["Ga", 0.6697, 0.8321, 0.0032], ["Ga", 0.4996, 0.9913, 0.9985], ["Ga", 0.6688, 0.3313, 0.0028], ["Ga", 0.8333, 0.6648, 0.0019], ["Ga", 0.8329, 0.1644, 0.9988], ["N", 0.1665, 0.6668, 0.0139], ["N", 0.3368, 0.9974, 0.0141], ["N", 0.1676, 0.1593, 0.0118], ["N", 0.3316, 0.4949, 0.0122], ["N", 0.5015, 0.829, 0.0157], ["N", 0.4975, 0.328, 0.0139], ["N", 0.6636, 0.6611, 0.0146], ["N", 0.8359, 0.0014, 0.0141], ["N", 0.6653, 0.1598, 0.0135], ["N", 0.8349, 0.4995, 0.0154], ["N", 0.9998, 0.8338, 0.0143], ["N", 0.0025, 0.3325, 0.0126], ["Ga", 0.165, 0.6673, 0.0571], ["Ga", 0.334, 0.0003, 0.056], ["Ga", 0.1666, 0.1646, 0.0551], ["Ga", 0.3329, 0.497, 0.0565], ["Ga", 0.5014, 0.8348, 0.0579], ["Ga", 0.499, 0.3318, 0.0564], ["Ga", 0.6664, 0.6655, 0.0569], ["Ga", 0.8354, 0.0014, 0.0564], ["Ga", 0.6667, 0.1649, 0.0562], ["Ga", 0.8338, 0.5004, 0.0572], ["Ga", 0.0005, 0.8347, 0.0562], ["Ga", 0.0005, 0.3331, 0.0556], ["N", 0.0, 0.5, 0.0703], ["N", 0.1667, 0.8333, 0.0703], ["N", 0.0, 0.0, 0.0703], ["N", 0.1667, 0.3333, 0.0703], ["N", 0.3333, 0.6667, 0.0703], ["N", 0.3333, 0.1667, 0.0703], ["N", 0.5, 0.5, 0.0703], ["N", 0.6667, 0.8333, 0.0703], ["N", 0.5, 0.0, 0.0703], ["N", 0.6667, 0.3333, 0.0703], ["N", 0.8333, 0.6667, 0.0703], ["N", 0.8333, 0.1667, 0.0703], ["Ga", 0.0, 0.5, 0.1128], ["Ga", 0.1667, 0.8333, 0.1128], ["Ga", 0.0, 0.0, 0.1128], ["Ga", 0.1667, 0.3333, 0.1128], ["Ga", 0.3333, 0.6667, 0.1128], ["Ga", 0.3333, 0.1667, 0.1128], ["Ga", 0.5, 0.5, 0.1128], ["Ga", 0.6667, 0.8333, 0.1128], ["Ga", 0.5, 0.0, 0.1128], ["Ga", 0.6667, 0.3333, 0.1128], ["Ga", 0.8333, 0.6667, 0.1128], ["Ga", 0.8333, 0.1667, 0.1128], ["N", 0.1667, 0.6667, 0.1267], ["N", 0.3333, 1.0, 0.1267], ["N", 0.1667, 0.1667, 0.1267], ["N", 0.3333, 0.5, 0.1267], ["N", 0.5, 0.8333, 0.1267], ["N", 0.5, 0.3333, 0.1267], ["N", 0.6667, 0.6667, 0.1267], ["N", 0.8333, 1.0, 0.1267], ["N", 0.6667, 0.1667, 0.1267], ["N", 0.8333, 0.5, 0.1267], ["N", 0.0, 0.8333, 0.1267], ["N", 1.0, 0.3333, 0.1267], ["Ga", 0.1667, 0.6667, 0.1692], ["Ga", 0.3333, 1.0, 0.1692], ["Ga", 0.1667, 0.1667, 0.1692], ["Ga", 0.3333, 0.5, 0.1692], ["Ga", 0.5, 0.8333, 0.1692], ["Ga", 0.5, 0.3333, 0.1692], ["Ga", 0.6667, 0.6667, 0.1692], ["Ga", 0.8333, 1.0, 0.1692], ["Ga", 0.6667, 0.1667, 0.1692], ["Ga", 0.8333, 0.5, 0.1692], ["Ga", 0.0, 0.8333, 0.1692], ["Ga", 1.0, 0.3333, 0.1692], ["N", 0.0, 0.5, 0.1832], ["N", 0.1667, 0.8333, 0.1832], ["N", 0.0, 0.0, 0.1832], ["N", 0.1667, 0.3333, 0.1832], ["N", 0.3333, 0.6667, 0.1832], ["N", 0.3333, 0.1667, 0.1832], ["N", 0.5, 0.5, 0.1832], ["N", 0.6667, 0.8333, 0.1832], ["N", 0.5, 0.0, 0.1832], ["N", 0.6667, 0.3333, 0.1832], ["N", 0.8333, 0.6667, 0.1832], ["N", 0.8333, 0.1667, 0.1832], ["Ga", 0.0, 0.5, 0.2257], ["Ga", 0.1667, 0.8333, 0.2257], ["Ga", 0.0, 0.0, 0.2257], ["Ga", 0.1667, 0.3333, 0.2257], ["Ga", 0.3333, 0.6667, 0.2257], ["Ga", 0.3333, 0.1667, 0.2257], ["Ga", 0.5, 0.5, 0.2257], ["Ga", 0.6667, 0.8333, 0.2257], ["Ga", 0.5, 0.0, 0.2257], ["Ga", 0.6667, 0.3333, 0.2257], ["Ga", 0.8333, 0.6667, 0.2257], ["Ga", 0.8333, 0.1667, 0.2257], ["N", 0.1667, 0.6667, 0.2396], ["N", 0.3333, 1.0, 0.2396], ["N", 0.1667, 0.1667, 0.2396], ["N", 0.3333, 0.5, 0.2396], ["N", 0.5, 0.8333, 0.2396], ["N", 0.5, 0.3333, 0.2396], ["N", 0.6667, 0.6667, 0.2396], ["N", 0.8333, 1.0, 0.2396], ["N", 0.6667, 0.1667, 0.2396], ["N", 0.8333, 0.5, 0.2396], ["N", 0.0, 0.8333, 0.2396], ["N", 1.0, 0.3333, 0.2396], ["H", 0.3333, 1.0, 0.2617], ["H", 0.1667, 0.1667, 0.2617], ["H", 0.3333, 0.5, 0.2617], ["H", 0.5, 0.8333, 0.2617], ["H", 0.6667, 0.6667, 0.2617], ["H", 0.6667, 0.1667, 0.2617], ["H", 0.8333, 0.5, 0.2617], ["H", 0.0, 0.8333, 0.2617], ["H", 1.0, 0.3333, 0.2617], ["Zr", 0.6014, 0.7692, 0.7346], ["O", 0.5228, 0.2983, 0.7631], ["Zr", 0.01, 0.6916, 0.9366], ["N", 0.2354, 0.7737, 0.7491], ["O", 0.5187, 0.4997, 0.6502], ["O", 0.756, 0.9234, 0.7053], ["Zr", 0.6604, 0.2936, 0.728], ["Zr", 0.7241, 0.5878, 0.8882], ["O", 0.3082, 0.0381, 0.7548], ["N", 0.1464, 0.699, 0.9036], ["O", 0.1579, 0.2856, 0.9582], ["N", 0.0596, 0.6801, 0.7017], ["O", 0.7871, 0.8175, 0.7557], ["O", 0.9868, 0.5173, 0.9604], ["O", 0.6304, 0.876, 0.8356], ["Al", 0.4969, 0.5491, 0.9269], ["O", 0.8944, 0.788, 0.8063], ["O", 0.39, 0.5598, 0.8088], ["Zr", 0.8508, 0.561, 0.6833], ["O", 0.8402, 0.687, 0.9625], ["O", 0.3104, 0.6315, 0.8639], ["Zr", 0.4563, 0.9599, 0.7498], ["O", 0.0053, 0.075, 0.8313], ["O", 0.2232, 0.5087, 0.7583], ["O", 0.6973, 0.5423, 0.7975], ["O", 0.923, 0.7949, 0.912], ["N", 0.8238, 0.549, 0.8525], ["Al", 0.9311, 0.0019, 0.7161], ["Zr", 0.9574, 0.9774, 0.7875], ["Zr", 0.2501, 0.8537, 0.8734], ["O", 0.8288, 0.8154, 0.8601], ["Al", 0.4349, 0.4525, 0.8338], ["O", 0.5969, 0.5771, 0.8485], ["N", 0.6983, 0.3752, 0.6511], ["Zr", 0.8458, 0.3521, 0.9332], ["Zr", 0.1769, 0.8275, 0.7859], ["O", 0.4807, 0.9719, 0.649], ["O", 0.1555, 0.3302, 0.6497], ["Zr", 0.8571, 0.3902, 0.8442], ["O", 0.8254, 0.0574, 0.7981], ["O", 0.6452, 0.8134, 0.6504], ["O", 0.7343, 0.6434, 0.6967], ["Al", 0.3613, 0.4934, 0.7726], ["Zr", 0.8381, 0.6609, 0.7657], ["O", 0.2684, 0.3054, 0.768], ["N", 0.8277, 0.1585, 0.6524], ["O", 0.7949, 0.5019, 0.7387], ["O", 0.5437, 0.3609, 0.7022], ["N", 0.5257, 0.4324, 0.9033], ["O", 0.0044, 0.0256, 0.6467], ["O", 0.4972, 0.4652, 0.9597], ["O", 0.0187, 0.9229, 0.6987], ["N", 0.1726, 0.8623, 0.6511], ["Al", 0.3399, 0.192, 0.7764], ["O", 0.6417, 0.2313, 0.9103], ["O", 0.5127, 0.8776, 0.7149], ["O", 0.0018, 0.6239, 0.7769], ["O", 0.6753, 0.8324, 0.9629], ["Zr", 0.2141, 0.1476, 0.8381], ["N", 0.4884, 0.6244, 0.6979], ["O", 0.0074, 0.091, 0.7495], ["Al", 0.6284, 0.6662, 0.6707], ["O", 0.2527, 0.3564, 0.8466], ["Zr", 0.2885, 0.4983, 0.679], ["Zr", 0.5344, 0.3106, 0.9352], ["Zr", 0.1638, 0.886, 0.7213], ["O", 0.6862, 0.3428, 0.9632], ["O", 0.9958, 0.547, 0.6493], ["Zr", 0.1815, 0.5012, 0.8305], ["O", 0.6354, 0.1473, 0.6928], ["Zr", 0.077, 0.5657, 0.7398], ["N", 0.3755, 0.1781, 0.6507], ["O", 0.1793, 0.0524, 0.7985], ["N", 0.1654, 0.8492, 0.9589], ["N", 0.1593, 0.973, 0.8657], ["O", 0.95, 0.9817, 0.9566], ["N", 0.4728, 0.9346, 0.9591], ["O", 0.1412, 0.4739, 0.7051], ["O", 0.6595, 0.7069, 0.9186], ["O", 0.3467, 0.9866, 0.7015], ["O", 0.3715, 0.1435, 0.9567], ["Al", 0.1455, 0.6891, 0.665], ["O", 0.9613, 0.3356, 0.7513], ["Al", 0.3372, 0.9697, 0.9445], ["Zr", 0.1238, 0.3042, 0.7354], ["O", 0.3831, 0.6217, 0.9263], ["Al", 0.5946, 0.3557, 0.7985], ["Al", 0.3509, 0.0129, 0.6636], ["O", 0.5135, 0.8129, 0.7704], ["Zr", 0.4509, 0.811, 0.8144], ["N", 0.0095, 0.3495, 0.914], ["Al", 0.7681, 0.2723, 0.6689], ["Al", 0.5225, 0.338, 0.6632], ["Zr", 0.1861, 0.5438, 0.8992], ["Al", 0.9834, 0.9131, 0.8821], ["O", 0.2247, 0.7039, 0.8174], ["O", 0.9541, 0.0536, 0.8923], ["O", 0.0487, 0.4644, 0.8632], ["O", 0.2833, 0.6547, 0.6526], ["Zr", 0.6274, 0.9693, 0.6785], ["O", 0.8238, 0.5095, 0.9142], ["O", 0.0344, 0.8567, 0.7585], ["Zr", 0.9988, 0.1751, 0.9327], ["N", 0.4219, 0.2882, 0.8172], ["O", 0.5151, 0.5564, 0.7515], ["O", 0.0114, 0.1714, 0.6995], ["Zr", 0.8204, 0.2234, 0.7825], ["Al", 0.4813, 0.4685, 0.7172], ["Zr", 0.5808, 0.0707, 0.882], ["O", 0.3804, 0.9827, 0.9059], ["O", 0.8417, 0.3838, 0.6992], ["Al", 0.0001, 0.1757, 0.662], ["O", 0.299, 0.3587, 0.7096], ["N", 0.6505, 0.1412, 0.7548], ["Zr", 0.815, 0.0056, 0.8511], ["O", 0.4362, 0.9443, 0.8518], ["O", 0.7643, 0.1717, 0.8584], ["O", 0.8447, 0.1826, 0.9579], ["O", 0.6437, 0.9532, 0.8994], ["O", 0.985, 0.3809, 0.812], ["Al", 0.8136, 0.8097, 0.9428], ["Zr", 0.5402, 0.8324, 0.9339], ["Al", 0.7679, 0.656, 0.8303], ["O", 0.4008, 0.9414, 0.7945], ["O", 0.8672, 0.7194, 0.6492], ["O", 0.7167, 0.3021, 0.8085], ["Al", 0.0159, 0.8824, 0.661]]}, "structure_after_r2scan": {"lattice_angstrom": [[9.567, 5.524, 0.0], [-9.567, 5.524, 0.0], [0.0, 0.0, 46.036]], "sites_fractional": [["Ga", 0.9973, 0.5067, 0.6102], ["Ga", 0.1684, 0.8423, 0.6092], ["Ga", 0.0005, 0.0078, 0.6064], ["Ga", 0.1647, 0.335, 0.6094], ["Ga", 0.3283, 0.6711, 0.6113], ["Ga", 0.3387, 0.1719, 0.6108], ["Ga", 0.5025, 0.5014, 0.6085], ["Ga", 0.6647, 0.8333, 0.6096], ["Ga", 0.4982, 0.0013, 0.6085], ["Ga", 0.6722, 0.343, 0.6105], ["Ga", 0.8392, 0.674, 0.6094], ["Ga", 0.8283, 0.1664, 0.6112], ["N", 0.1662, 0.6719, 0.5958], ["N", 0.3346, 0.0038, 0.5945], ["N", 0.1709, 0.1731, 0.5952], ["N", 0.3336, 0.505, 0.5976], ["N", 0.4973, 0.832, 0.596], ["N", 0.5038, 0.3386, 0.5948], ["N", 0.6691, 0.6696, 0.596], ["N", 0.8291, 0.0014, 0.5953], ["N", 0.6656, 0.1704, 0.5962], ["N", 0.8356, 0.5079, 0.5947], ["N", 0.0019, 0.8407, 0.5946], ["N", 0.9973, 0.337, 0.5967], ["Ga", 0.1666, 0.6674, 0.5535], ["Ga", 0.3334, 0.0007, 0.5529], ["Ga", 0.1685, 0.168, 0.553], ["Ga", 0.3333, 0.501, 0.5538], ["Ga", 0.4992, 0.8328, 0.5534], ["Ga", 0.5007, 0.3334, 0.5532], ["Ga", 0.6675, 0.6671, 0.5533], ["Ga", 0.8321, 0.0003, 0.553], ["Ga", 0.6667, 0.1675, 0.5536], ["Ga", 0.8334, 0.5008, 0.553], ["Ga", 0.0004, 0.8337, 0.5526], ["Ga", 0.9991, 0.3338, 0.5538], ["N", 0.0, 0.5, 0.5391], ["N", 0.1667, 0.8333, 0.5391], ["N", 0.0, 0.0, 0.5391], ["N", 0.1667, 0.3333, 0.5391], ["N", 0.3333, 0.6667, 0.5391], ["N", 0.3333, 0.1667, 0.5391], ["N", 0.5, 0.5, 0.5391], ["N", 0.6667, 0.8333, 0.5391], ["N", 0.5, 0.0, 0.5391], ["N", 0.6667, 0.3333, 0.5391], ["N", 0.8333, 0.6667, 0.5391], ["N", 0.8333, 0.1667, 0.5391], ["Ga", 0.0, 0.5, 0.4966], ["Ga", 0.1667, 0.8333, 0.4966], ["Ga", 0.0, 0.0, 0.4966], ["Ga", 0.1667, 0.3333, 0.4966], ["Ga", 0.3333, 0.6667, 0.4966], ["Ga", 0.3333, 0.1667, 0.4966], ["Ga", 0.5, 0.5, 0.4966], ["Ga", 0.6667, 0.8333, 0.4966], ["Ga", 0.5, 0.0, 0.4966], ["Ga", 0.6667, 0.3333, 0.4966], ["Ga", 0.8333, 0.6667, 0.4966], ["Ga", 0.8333, 0.1667, 0.4966], ["N", 0.1667, 0.6667, 0.4827], ["N", 0.3333, 1.0, 0.4827], ["N", 0.1667, 0.1667, 0.4827], ["N", 0.3333, 0.5, 0.4827], ["N", 0.5, 0.8333, 0.4827], ["N", 0.5, 0.3333, 0.4827], ["N", 0.6667, 0.6667, 0.4827], ["N", 0.8333, 1.0, 0.4827], ["N", 0.6667, 0.1667, 0.4827], ["N", 0.8333, 0.5, 0.4827], ["N", 0.0, 0.8333, 0.4827], ["N", 1.0, 0.3333, 0.4827], ["Ga", 0.1667, 0.6667, 0.4402], ["Ga", 0.3333, 1.0, 0.4402], ["Ga", 0.1667, 0.1667, 0.4402], ["Ga", 0.3333, 0.5, 0.4402], ["Ga", 0.5, 0.8333, 0.4402], ["Ga", 0.5, 0.3333, 0.4402], ["Ga", 0.6667, 0.6667, 0.4402], ["Ga", 0.8333, 1.0, 0.4402], ["Ga", 0.6667, 0.1667, 0.4402], ["Ga", 0.8333, 0.5, 0.4402], ["Ga", 0.0, 0.8333, 0.4402], ["Ga", 1.0, 0.3333, 0.4402], ["N", 0.0, 0.5, 0.4263], ["N", 0.1667, 0.8333, 0.4263], ["N", 0.0, 0.0, 0.4263], ["N", 0.1667, 0.3333, 0.4263], ["N", 0.3333, 0.6667, 0.4263], ["N", 0.3333, 0.1667, 0.4263], ["N", 0.5, 0.5, 0.4263], ["N", 0.6667, 0.8333, 0.4263], ["N", 0.5, 0.0, 0.4263], ["N", 0.6667, 0.3333, 0.4263], ["N", 0.8333, 0.6667, 0.4263], ["N", 0.8333, 0.1667, 0.4263], ["Ga", 0.0, 0.5, 0.3838], ["Ga", 0.1667, 0.8333, 0.3838], ["Ga", 0.0, 0.0, 0.3838], ["Ga", 0.1667, 0.3333, 0.3838], ["Ga", 0.3333, 0.6667, 0.3838], ["Ga", 0.3333, 0.1667, 0.3838], ["Ga", 0.5, 0.5, 0.3838], ["Ga", 0.6667, 0.8333, 0.3838], ["Ga", 0.5, 0.0, 0.3838], ["Ga", 0.6667, 0.3333, 0.3838], ["Ga", 0.8333, 0.6667, 0.3838], ["Ga", 0.8333, 0.1667, 0.3838], ["N", 0.1667, 0.6667, 0.3699], ["N", 0.3333, 1.0, 0.3699], ["N", 0.1667, 0.1667, 0.3699], ["N", 0.3333, 0.5, 0.3699], ["N", 0.5, 0.8333, 0.3699], ["N", 0.5, 0.3333, 0.3699], ["N", 0.6667, 0.6667, 0.3699], ["N", 0.8333, 1.0, 0.3699], ["N", 0.6667, 0.1667, 0.3699], ["N", 0.8333, 0.5, 0.3699], ["N", 0.0, 0.8333, 0.3699], ["N", 1.0, 0.3333, 0.3699], ["H", 0.3333, 1.0, 0.3477], ["H", 0.1667, 0.1667, 0.3477], ["H", 0.3333, 0.5, 0.3477], ["H", 0.5, 0.8333, 0.3477], ["H", 0.6667, 0.6667, 0.3477], ["H", 0.6667, 0.1667, 0.3477], ["H", 0.8333, 0.5, 0.3477], ["H", 0.0, 0.8333, 0.3477], ["H", 1.0, 0.3333, 0.3477], ["Ga", 0.9989, 0.4987, 0.0002], ["Ga", 0.1652, 0.8355, 0.999], ["Ga", 0.9953, 0.9928, 0.9966], ["Ga", 0.1651, 0.3232, 0.9969], ["Ga", 0.3335, 0.6661, 0.006], ["Ga", 0.3362, 0.1589, 0.9982], ["Ga", 0.5014, 0.4936, 0.9989], ["Ga", 0.6693, 0.8311, 0.0031], ["Ga", 0.4982, 0.9889, 0.9987], ["Ga", 0.6681, 0.3299, 0.0024], ["Ga", 0.8325, 0.6635, 0.0017], ["Ga", 0.8323, 0.1635, 0.9985], ["N", 0.1661, 0.6659, 0.0138], ["N", 0.336, 0.9964, 0.0142], ["N", 0.1671, 0.158, 0.0118], ["N", 0.3315, 0.4945, 0.0118], ["N", 0.502, 0.828, 0.016], ["N", 0.4979, 0.3274, 0.0139], ["N", 0.6632, 0.66, 0.0146], ["N", 0.8358, 0.0011, 0.0139], ["N", 0.665, 0.1587, 0.0134], ["N", 0.8342, 0.4981, 0.0152], ["N", 0.9985, 0.833, 0.0144], ["N", 0.0019, 0.3314, 0.0125], ["Ga", 0.1651, 0.6672, 0.0567], ["Ga", 0.3338, 0.0, 0.056], ["Ga", 0.1665, 0.1642, 0.0549], ["Ga", 0.3329, 0.4973, 0.0561], ["Ga", 0.5013, 0.8345, 0.0578], ["Ga", 0.4989, 0.3318, 0.0562], ["Ga", 0.6661, 0.6652, 0.0567], ["Ga", 0.8353, 0.0014, 0.0562], ["Ga", 0.6665, 0.1648, 0.0559], ["Ga", 0.8336, 0.5002, 0.057], ["Ga", 0.0002, 0.8346, 0.0561], ["Ga", 0.0003, 0.3328, 0.0554], ["N", 0.0, 0.5, 0.0703], ["N", 0.1667, 0.8333, 0.0703], ["N", 0.0, 0.0, 0.0703], ["N", 0.1667, 0.3333, 0.0703], ["N", 0.3333, 0.6667, 0.0703], ["N", 0.3333, 0.1667, 0.0703], ["N", 0.5, 0.5, 0.0703], ["N", 0.6667, 0.8333, 0.0703], ["N", 0.5, 0.0, 0.0703], ["N", 0.6667, 0.3333, 0.0703], ["N", 0.8333, 0.6667, 0.0703], ["N", 0.8333, 0.1667, 0.0703], ["Ga", 0.0, 0.5, 0.1128], ["Ga", 0.1667, 0.8333, 0.1128], ["Ga", 0.0, 0.0, 0.1128], ["Ga", 0.1667, 0.3333, 0.1128], ["Ga", 0.3333, 0.6667, 0.1128], ["Ga", 0.3333, 0.1667, 0.1128], ["Ga", 0.5, 0.5, 0.1128], ["Ga", 0.6667, 0.8333, 0.1128], ["Ga", 0.5, 0.0, 0.1128], ["Ga", 0.6667, 0.3333, 0.1128], ["Ga", 0.8333, 0.6667, 0.1128], ["Ga", 0.8333, 0.1667, 0.1128], ["N", 0.1667, 0.6667, 0.1267], ["N", 0.3333, 1.0, 0.1267], ["N", 0.1667, 0.1667, 0.1267], ["N", 0.3333, 0.5, 0.1267], ["N", 0.5, 0.8333, 0.1267], ["N", 0.5, 0.3333, 0.1267], ["N", 0.6667, 0.6667, 0.1267], ["N", 0.8333, 1.0, 0.1267], ["N", 0.6667, 0.1667, 0.1267], ["N", 0.8333, 0.5, 0.1267], ["N", 0.0, 0.8333, 0.1267], ["N", 1.0, 0.3333, 0.1267], ["Ga", 0.1667, 0.6667, 0.1692], ["Ga", 0.3333, 1.0, 0.1692], ["Ga", 0.1667, 0.1667, 0.1692], ["Ga", 0.3333, 0.5, 0.1692], ["Ga", 0.5, 0.8333, 0.1692], ["Ga", 0.5, 0.3333, 0.1692], ["Ga", 0.6667, 0.6667, 0.1692], ["Ga", 0.8333, 1.0, 0.1692], ["Ga", 0.6667, 0.1667, 0.1692], ["Ga", 0.8333, 0.5, 0.1692], ["Ga", 0.0, 0.8333, 0.1692], ["Ga", 1.0, 0.3333, 0.1692], ["N", 0.0, 0.5, 0.1832], ["N", 0.1667, 0.8333, 0.1832], ["N", 0.0, 0.0, 0.1832], ["N", 0.1667, 0.3333, 0.1832], ["N", 0.3333, 0.6667, 0.1832], ["N", 0.3333, 0.1667, 0.1832], ["N", 0.5, 0.5, 0.1832], ["N", 0.6667, 0.8333, 0.1832], ["N", 0.5, 0.0, 0.1832], ["N", 0.6667, 0.3333, 0.1832], ["N", 0.8333, 0.6667, 0.1832], ["N", 0.8333, 0.1667, 0.1832], ["Ga", 0.0, 0.5, 0.2257], ["Ga", 0.1667, 0.8333, 0.2257], ["Ga", 0.0, 0.0, 0.2257], ["Ga", 0.1667, 0.3333, 0.2257], ["Ga", 0.3333, 0.6667, 0.2257], ["Ga", 0.3333, 0.1667, 0.2257], ["Ga", 0.5, 0.5, 0.2257], ["Ga", 0.6667, 0.8333, 0.2257], ["Ga", 0.5, 0.0, 0.2257], ["Ga", 0.6667, 0.3333, 0.2257], ["Ga", 0.8333, 0.6667, 0.2257], ["Ga", 0.8333, 0.1667, 0.2257], ["N", 0.1667, 0.6667, 0.2396], ["N", 0.3333, 1.0, 0.2396], ["N", 0.1667, 0.1667, 0.2396], ["N", 0.3333, 0.5, 0.2396], ["N", 0.5, 0.8333, 0.2396], ["N", 0.5, 0.3333, 0.2396], ["N", 0.6667, 0.6667, 0.2396], ["N", 0.8333, 1.0, 0.2396], ["N", 0.6667, 0.1667, 0.2396], ["N", 0.8333, 0.5, 0.2396], ["N", 0.0, 0.8333, 0.2396], ["N", 1.0, 0.3333, 0.2396], ["H", 0.3333, 1.0, 0.2617], ["H", 0.1667, 0.1667, 0.2617], ["H", 0.3333, 0.5, 0.2617], ["H", 0.5, 0.8333, 0.2617], ["H", 0.6667, 0.6667, 0.2617], ["H", 0.6667, 0.1667, 0.2617], ["H", 0.8333, 0.5, 0.2617], ["H", 0.0, 0.8333, 0.2617], ["H", 1.0, 0.3333, 0.2617], ["Zr", 0.5973, 0.7621, 0.7335], ["O", 0.5249, 0.2938, 0.7632], ["Zr", 0.0088, 0.6897, 0.9364], ["N", 0.2375, 0.7688, 0.7491], ["O", 0.5155, 0.495, 0.6499], ["O", 0.7486, 0.9156, 0.7035], ["Zr", 0.6586, 0.2893, 0.7282], ["Zr", 0.7245, 0.5875, 0.8875], ["O", 0.3147, 0.0328, 0.7559], ["N", 0.1481, 0.6963, 0.9044], ["O", 0.1554, 0.2806, 0.9582], ["N", 0.0601, 0.676, 0.702], ["O", 0.8003, 0.8217, 0.7493], ["O", 0.9856, 0.5167, 0.9605], ["O", 0.626, 0.8761, 0.8374], ["Al", 0.495, 0.5424, 0.9264], ["O", 0.8811, 0.7867, 0.8051], ["O", 0.3894, 0.552, 0.8083], ["Zr", 0.8484, 0.5567, 0.684], ["O", 0.8386, 0.685, 0.9625], ["O", 0.3114, 0.6232, 0.8634], ["Zr", 0.4619, 0.9553, 0.7517], ["O", 0.017, 0.0786, 0.8314], ["O", 0.2235, 0.5, 0.7577], ["O", 0.698, 0.5407, 0.7966], ["O", 0.9185, 0.7911, 0.9118], ["N", 0.8203, 0.545, 0.8522], ["Al", 0.9152, 0.9772, 0.7196], ["Zr", 0.9731, 0.9813, 0.7891], ["Zr", 0.2485, 0.8577, 0.8754], ["O", 0.8299, 0.8152, 0.8594], ["Al", 0.4366, 0.4493, 0.8336], ["O", 0.5963, 0.5767, 0.8483], ["N", 0.697, 0.3721, 0.6514], ["Zr", 0.8451, 0.3502, 0.933], ["Zr", 0.1815, 0.82, 0.7863], ["O", 0.477, 0.9689, 0.6488], ["O", 0.1469, 0.3204, 0.6502], ["Zr", 0.8564, 0.3864, 0.8443], ["O", 0.8275, 0.0506, 0.8006], ["O", 0.6383, 0.8084, 0.6499], ["O", 0.7227, 0.6319, 0.6959], ["Al", 0.36, 0.4834, 0.7722], ["Zr", 0.8413, 0.6608, 0.7649], ["O", 0.2674, 0.2952, 0.7678], ["N", 0.8232, 0.1525, 0.6529], ["O", 0.7903, 0.5009, 0.7375], ["O", 0.5383, 0.3529, 0.7022], ["N", 0.5256, 0.4279, 0.9027], ["O", 0.0008, 0.0193, 0.6472], ["O", 0.4986, 0.4617, 0.9594], ["O", 0.0125, 0.9109, 0.7002], ["N", 0.1693, 0.8591, 0.6511], ["Al", 0.3442, 0.1865, 0.7772], ["O", 0.6438, 0.2285, 0.9099], ["O", 0.5102, 0.8736, 0.7155], ["O", 0.9996, 0.6195, 0.7764], ["O", 0.6711, 0.8267, 0.9631], ["Zr", 0.2213, 0.1472, 0.8392], ["N", 0.4813, 0.6194, 0.6975], ["O", 0.0017, 0.0869, 0.7513], ["Al", 0.6214, 0.6617, 0.6703], ["O", 0.256, 0.3526, 0.847], ["Zr", 0.2819, 0.4894, 0.6789], ["Zr", 0.535, 0.3058, 0.9342], ["Zr", 0.1665, 0.8835, 0.7221], ["O", 0.6858, 0.3384, 0.963], ["O", 0.9933, 0.5449, 0.6494], ["Zr", 0.1804, 0.4918, 0.8302], ["O", 0.6321, 0.1435, 0.6931], ["Zr", 0.0808, 0.5608, 0.7399], ["N", 0.3743, 0.1759, 0.6502], ["O", 0.1885, 0.0454, 0.8001], ["N", 0.1623, 0.8484, 0.9589], ["N", 0.1574, 0.9744, 0.8676], ["O", 0.9455, 0.9778, 0.9567], ["N", 0.465, 0.923, 0.96], ["O", 0.1341, 0.4635, 0.705], ["O", 0.6553, 0.7027, 0.9187], ["O", 0.3424, 0.9855, 0.7009], ["O", 0.3747, 0.1421, 0.9575], ["Al", 0.143, 0.686, 0.6652], ["O", 0.9608, 0.3307, 0.7516], ["Al", 0.3359, 0.9673, 0.9451], ["Zr", 0.1195, 0.2934, 0.7352], ["O", 0.3791, 0.6119, 0.9263], ["Al", 0.5992, 0.3547, 0.7981], ["Al", 0.3472, 0.0104, 0.6633], ["O", 0.5187, 0.8071, 0.7712], ["Zr", 0.4498, 0.7988, 0.8151], ["N", 0.0081, 0.3466, 0.9138], ["Al", 0.7652, 0.2678, 0.6693], ["Al", 0.5206, 0.3343, 0.6633], ["Zr", 0.186, 0.5396, 0.8986], ["Al", 0.9791, 0.9126, 0.8824], ["O", 0.2244, 0.6893, 0.8156], ["O", 0.9474, 0.0509, 0.8922], ["O", 0.0481, 0.4663, 0.8627], ["O", 0.279, 0.6489, 0.6527], ["Zr", 0.6217, 0.9647, 0.6786], ["O", 0.8206, 0.5073, 0.9144], ["O", 0.0409, 0.8575, 0.7602], ["Zr", 0.9959, 0.1722, 0.9324], ["N", 0.4272, 0.2869, 0.8172], ["O", 0.5134, 0.551, 0.7509], ["O", 0.0031, 0.1535, 0.7011], ["Zr", 0.8226, 0.216, 0.7828], ["Al", 0.4796, 0.464, 0.7165], ["Zr", 0.5802, 0.0656, 0.8816], ["O", 0.3808, 0.9883, 0.9069], ["O", 0.8395, 0.3789, 0.6994], ["Al", 0.9933, 0.1652, 0.6637], ["O", 0.2962, 0.3538, 0.7093], ["N", 0.6545, 0.1371, 0.7549], ["Zr", 0.8173, 0.0061, 0.8492], ["O", 0.4284, 0.9366, 0.853], ["O", 0.7641, 0.1674, 0.8584], ["O", 0.8427, 0.1806, 0.9577], ["O", 0.6353, 0.9474, 0.901], ["O", 0.9848, 0.369, 0.8125], ["Al", 0.8096, 0.8055, 0.9427], ["Zr", 0.5332, 0.8224, 0.9342], ["Al", 0.7646, 0.6527, 0.8296], ["O", 0.4028, 0.9327, 0.7959], ["O", 0.866, 0.716, 0.6495], ["O", 0.722, 0.3019, 0.8079], ["Al", 0.0127, 0.8776, 0.6622]]}, "definitions": "The barrier for holes is the channel's valence edge less the insulator's, and that for electrons is the insulator's conduction edge less the channel's. By our own rule, the glass's valence edge passes over one filled level for every 20 anions, which in oxides usually puts it 0.2 to 0.7 eV under the highest, and with nitrogen can put it further. Its conduction edge passes over up to as many empty levels that are spread over fewer than ten atoms.", "run_times": ["r²SCAN and HSE06 on the channel's crystal (4 atoms): 11 s on 16 vCPUs (Intel Xeon).", "melt, quench and vibrations of the glass with PET-MAD, 6 runs (111 atoms): 1,572 to 2,628 s each on 4 vCPUs (AMD EPYC).", "r²SCAN relaxation of the glass in the DFT code, 6 runs (111 atoms): 192 to 548 s each on 16 vCPUs (Intel Xeon).", "levels of the glass in the DFT code, once with HSE06 and twice with dielectric-dependent PBE0, 6 runs (111 atoms): 330 to 561 s each on 16 vCPUs (Intel Xeon).", "melt and quench of the insulator on the channel with PET-MAD, 10 runs (295 atoms): 1,022 to 1,912 s each on 16 vCPUs (AMD EPYC).", "r²SCAN relaxation of the stack in the DFT code, 10 runs (385 atoms): 374 to 1,370 s each on 16 vCPUs (AMD EPYC, Intel Xeon)."]}